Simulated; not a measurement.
{"formula": "C30H26CuN4O4", "space_group": "P-1", "property": "Bader charges", "method": {"name": "r²SCAN+rVV10, with Bader's analysis of the density", "program": "our DFT code", "known_error": "In our tests on over 100 crystals, our DFT code's and VASP's mean charges of an element differed by 0.01 e in the median, and by about 0.3 e at most, in perchlorates, where our DFT code's match a calculation with all the electrons."}, "notes": ["Sites are numbered by element in the order of the structure's list, and are given only where an element's atoms differ by 0.05 e or more.", "A Bader charge is not an oxidation state: in a salt it's usually smaller, and in an alloy it also counts how the atoms share the space.", "Our own script averages the atoms' charges, and gives any maximum of the density on a bond between two like atoms of a non-metal or metalloid to those atoms.", "The remaining notes are on the crystal's structure and ground state.", "r²SCAN binds monovalent Cu in oxides too weakly against divalent Cu and the metal, by about 0.1 eV for each Cu atom in our test against measurement. So it makes Cu₂O unstable against CuO and Cu, though the real one is stable.", "Without a U, the gap in r²SCAN+rVV10 of a compound with moments on an open d shell can be several times too narrow.", "r²SCAN+rVV10 can choose the wrong magnetic order, or give one to a crystal that really has none."], "caution": "The crystal's structure or ground state is in some doubt; see the notes after the results.", "structure": {"cell": {"a": 7.011, "b": 7.314, "c": 12.716, "alpha": 101.04, "beta": 93.97, "gamma": 102.96}, "sites": [["N", "2i", 0.1605, 0.264, 0.0103], ["N", "2i", 0.2296, 0.5479, 0.9646], ["H", "2i", 0.0428, 0.3004, 0.8596], ["H", "2i", 0.1076, 0.3992, 0.7003], ["H", "2i", 0.0908, 0.7997, 0.3025], ["H", "2i", 0.1381, 0.5753, 0.3096], ["H", "2i", 0.2124, 0.1297, 0.3458], ["H", "2i", 0.233, 0.2222, 0.5438], ["H", "2i", 0.2276, 0.6511, 0.9196], ["H", "2i", 0.3497, 0.6891, 0.4832], ["H", "2i", 0.3481, 0.2324, 0.2108], ["H", "2i", 0.3685, 0.7813, 0.6834], ["H", "2i", 0.3776, 0.1613, 0.7124], ["H", "2i", 0.4382, 0.4788, 0.6647], ["H", "2i", 0.4805, 0.878, 0.1114], ["Cu", "1a", 0, 0, 0], ["C", "2i", 0.0435, 0.671, 0.3353], ["C", "2i", 0.0897, 0.1707, 0.3832], ["C", "2i", 0.056, 0.7247, 0.4556], ["C", "2i", 0.101, 0.2236, 0.4944], ["C", "2i", 0.0796, 0.8304, 0.6817], ["C", "2i", 0.094, 0.8806, 0.8018], ["C", "2i", 0.1337, 0.3622, 0.9354], ["C", "2i", 0.2262, 0.7288, 0.5209], ["C", "2i", 0.2376, 0.7798, 0.6323], ["C", "2i", 0.2851, 0.3953, 0.0945], ["C", "2i", 0.3271, 0.5765, 0.0664], ["C", "2i", 0.3732, 0.3724, 0.1911], ["C", "2i", 0.4472, 0.7399, 0.1343], ["C", "2i", 0.4723, 0.2844, 0.7681], ["C", "2i", 0.4928, 0.5347, 0.2591], ["O", "2i", 0.0327, 0.0332, 0.1576], ["O", "2i", 0.2253, 0.8388, 0.8576]], "relaxed_in": "r²SCAN+rVV10", "starting_structure": "a measured one from the Crystallography Open Database"}, "values": {"mean_charges_e": {"N": -1.33, "H": 0.1, "Cu": 1.17, "C": 0.22, "O": -1.25}, "charges_of_unlike_sites_e": {"N1": -1.29, "N2": -1.38, "H1": 0.16, "H2": 0.02, "H3": 0.03, "H4": 0.04, "H5": 0.05, "H6": 0.03, "H7": 0.56, "H8": 0.04, "H9": 0.08, "H10": 0.06, "H11": 0.05, "H12": 0.03, "H13": 0.1, "C1": -0.03, "C2": -0.03, "C3": 0.0, "C4": -0.03, "C5": -0.03, "C6": 1.69, "C7": 1.13, "C8": -0.03, "C9": -0.04, "C10": 0.4, "C11": 0.38, "C12": 0.0, "C13": 0.0, "C14": -0.04, "C15": -0.04, "O1": -1.21, "O2": -1.28}, "mean_basin_volumes_Å3": {"N": 13.2, "H": 6.2, "Cu": 12.6, "C": 10.0, "O": 16.3}}, "ground_state": {"method": "r²SCAN+rVV10", "program": "our DFT code", "energy_above_hull_meV_per_atom": 166, "magnetic_order": "ferromagnetic", "kind_of_order_is_decided_in_this_method": false}, "notes_on_the_results": {"notes": ["The basins leave out 4% of the cell, where the density is under 0.001 electrons per bohr³.", "The remaining notes are on the crystal's structure and ground state.", "Its volume ends 8% smaller than in the measured structure from which it began. The calculation leaves out thermal and zero-point expansion.", "The magnetic order is undecided, since the lowest states are too close to rank with confidence. The spins lie 7.0 Å or more apart and hardly couple, so they would be paramagnetic at all but the lowest temperatures."]}, "run_times": {"this_property": ["Our DFT code, r²SCAN+rVV10 single point with Bader charges (65 atoms, 80 k-points, spin-polarised): 2.5 min on 16 vCPUs (Intel Xeon)."]}}